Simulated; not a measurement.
{"formula": "V3Cr2Ga", "space_group": "P4/mmm", "property": "magnetocrystalline anisotropy and orbital moments", "method": {"name": "r²SCAN with spin–orbit coupling, in the projected form, by second variation, summed by tetrahedra", "program": "dft", "known_error": "On 20 ferromagnetic metals in our tests, given their measured structures and orders, it had the measured easy direction for 16 and the anisotropy constant within a factor of two for 10, but another order can reverse its sign. r²SCAN has no unique form for spins that can tilt. On 60 random magnets with small cells, in the DFT code but with smearing, older PAW data and coarser k-meshes, the spin–orbit part in its multicollinear form, which we trust less, differed from the projected form's by a median of 21%, and had the other sign for 6. In the projected form, second variation came within 10% of self-consistent runs for 56 of the 58 of those that had both."}, "notes": ["In the calculated order, spins are opposed in all of the Cr–V2 pairs at 2.52 Å and in all of the Cr–V1 pairs at 2.60 Å. An element's sites are numbered as they come in the structure. The real crystal's pattern can be another.", "The anisotropy is for 0 K, and includes the dipolar energy. We haven't tested the orbital moments against measurements.", "The remaining notes are on the crystal's structure and ground state.", "r²SCAN puts the magnetic metals Cr, Fe and Co too low in energy beside many of their compounds, so one that has been made can seem unstable, most of all where that element is among its competing phases.", "r²SCAN can give a metal moments that are too large, or that the real one lacks, and can choose the wrong order."], "values": {"anisotropy_constant_MJ_per_m3": -0.41, "anisotropy_energy_meV_per_magnetic_atom": -0.041, "easy_plane_at_right_angles_to": "c", "direction_is_clear_of_the_k_point_error": true, "orbital_moments_μB": {"spins along c": {"V1": -0.018, "V2": -0.021, "Cr": -0.006}, "spins along a": {"V1": -0.02, "V2": -0.026, "Cr": -0.005}}}, "structure": {"cell": {"a": 3.037, "c": 8.658}, "sites": [["V", "1a", 0, 0, 0], ["V", "2g", 0, 0, 0.3213], ["Cr", "2h", 0.5, 0.5, 0.169], ["Ga", "1d", 0.5, 0.5, 0.5]], "relaxed_in": "r²SCAN", "starting_structure": "a calculated one from the Alexandria database"}, "ground_state": {"method": "r²SCAN", "program": "dft", "energy_above_hull_meV_per_atom": 87, "magnetic_order": "antiferromagnetic"}, "notes_on_the_results": {"notes": ["Spin–orbit coupling is added to the collinear state by second variation. In r²SCAN the spin moments within atomic spheres are V1 ±1.18, V2 ±1.43, Cr ±1.59 μB. The magnetic atoms are taken to be those of V1, V2 and Cr.", "The spins lie in the plane at right angles to c. Along c they cost 0.041 meV per magnetic atom more, so K = −0.41 MJ/m³, to within about 0.04 from the k-points and how they are summed.", "In meV per magnetic atom, the energy along a less that along c is made of −0.0321 from spin–orbit coupling in second variation with smearing, −0.0070 from removing the smearing and −0.0019 from the dipolar fields between the atoms (without a sample's shape). Half the change in each element's spin–orbit energy is V −0.0307, Cr −0.0061, Ga +0.0045. That splits what two elements cause together equally between them, and would add up to the first part if second order were exact.", "Orbital moments are means over a site's atoms, projected on orthogonalised (Löwdin) atomic orbitals, in second variation, and positive where parallel to the atom's spin.", "The dipolar part is summed over the spin density of the run without spin–orbit coupling. It leaves out each atom's field on itself, taking an atom to be all the points that lie nearest to it. With touching spheres as the atoms, it would be −0.0016 meV per magnetic atom, in place of −0.0019.", "In its projected form, r²SCAN sees the spin density only along the direction that is being tested, so a tilt of the spins away from that direction has no exchange field.", "The finest k-mesh has 2,304 points. The directions' energies are summed on it by tetrahedra, which have no smearing but converge more slowly with the k-mesh. The density, the spin and orbital moments and the elements' shares have a Gaussian smearing of 0.1 eV. The PAW data and the cutoff, of 528 eV, are the defaults of the DFT code."]}, "run_times": {"this_property": ["r²SCAN single point (12 atoms, 288 k-points, spin-polarised): 19 s on 4 vCPUs (Intel Xeon).", "NumPy and SciPy, dipolar sum over the spin density: 4 s on 4 vCPUs (Intel Xeon).", "r²SCAN single point with force-theorem magnetic anisotropy, continued from the converged state (12 atoms, 288 k-points, 2,304-point k-mesh for the non-self-consistent bands, spin-polarised): 4.0 min on 4 vCPUs (Intel Xeon).", "Together these used 18 vCPU-minutes."]}}